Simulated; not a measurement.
{"property": "capture of carriers at a defect's level", "host": "monoclinic HfO₂", "formula": "HfO2", "space_group": "P2_1/c", "defect": "Al on a site of Hf next to Ba on a site of Hf", "symbol": "Al_Hf–Ba_Hf", "level": "(-1/-2)", "series": ["Capture at the levels of Al_Hf–Ba_Hf in monoclinic HfO₂", "Capture at the (-1/-2) level of Al_Hf in monoclinic HfO₂, alone and with a neighbouring defect", "Capture at the (-1/-2) level of Ba_Hf in monoclinic HfO₂, alone and with a neighbouring defect"], "method": "Every value is calculated by DFT, and not measured, in our plane-wave PAW DFT code. Each is under its method's name: the screened hybrid HSE06; DD-r²SCAN, which is r²SCAN with a share of 1/ε∞ = 0.22 of unscreened exact exchange; the middle-range hybrid HISS; or plain r²SCAN, whose gap is too narrow. The cell has 144 sites, on r²SCAN's lattice, with one mean-value k-point and smooth cutoffs centred on 510 eV (HSE06 and HISS) and 540 eV (DD-r²SCAN and r²SCAN). Each charge's start came from a search of many sites, shapes and spins in r²SCAN and HSE06, on an earlier build. HSE06 relaxed those starts. To find two states that a downhill path joins, one charge's structure is then given the other charge and relaxed. Each method relaxed both states at those spins, and followed each along the line through the minima, with closed shells kept unpolarised. Lower electronic states were searched for at both minima's structures, and not at the other points. The points take a looser SCF tolerance than the default, which moved a test's energy by under 0.2 meV. Where the carrier leaves its orbital on the defect, the difference of the two curves is extended as a straight line. Levels have Kumagai and Oba's correction (Phys. Rev. B 89, 195205), and count from that method's own band edges. The ions beyond the cell are added, as a second vibration that a point charge displaces, to the relaxation energies, Huang–Rhys factors, light, barriers and cross-sections. Cross-sections follow Alkauskas, Yan and Van de Walle (Phys. Rev. B 90, 075202), on each method's anharmonic curves. All take HSE06's electron–phonon coupling with the bands within 26 meV of the edge, uncorrected for the cell's charge, and a point charge's Sommerfeld factor at HSE06's harmonic mean mass. That analysis is by our own code. There is no spin–orbit coupling, dispersion term, vibrational entropy or narrowing of the gap by vibrations.", "lab_check": {"result": "This kind missed most of the marks that were set before it was compared with measurements. Only its levels passed. The figures are HSE06's, mostly for Si, Ge and GaN, and no gate oxide or silicon nitride was checked.", "levels": "Passed in HSE06 and DD-r²SCAN, and missed in the other two. 55 of 57 were found, and missed by 0.13 eV on average (10% of the gap), and by up to 0.67. DD-r²SCAN's missed by 0.13, HISS's by 0.18 and r²SCAN's by 0.28. Differences within a host missed by 0.14 eV, which is 90% of their mean size, though those over 0.2 eV had the right sign in 93% of pairs. The only three in oxides (Ga₂O₃ and ZnO) were all about 0.4 eV too shallow (34 to 71% of their depth). HSE06's gaps of GaN and AlN are 8% too narrow, and the other hybrids' 5 to 16% too wide. Oxides' gaps may be further off.", "relaxation_energies": "Missed. 20 were too large by 0.17 eV on average (53% of the measured mean), as an offset and not a factor, and the other hybrids' were larger still. In GaN about 0.07 eV of that comes from how the measured ones are defined. Changes within a host were good to 28%, and those over 0.1 eV had the right sign in 96% of pairs. Ten phonon energies were 37% too low, largely as they leave out the ions beyond the cell.", "light": "Missed. All 16 energies were too low, by 0.45 eV on average (17%; DD-r²SCAN's missed by 12% and HISS's by 11%) and by up to 1.3 in ZnO, though changes over 0.2 eV within a host all had the right sign. Ten widths in GaN were within 11% on average, but their order was unreliable.", "cross_sections": "Missed badly. 30 of 44 got a value. The 16 that release under three times their relaxation energy were off by a median factor of 10, and by up to 10⁵. The other 14 were off by a median factor of about 6,000, and by up to 10¹⁰ or more, nearly all too low, as were all 7 at attractive centres.", "barriers": "Missed. The cross-sections' own had a value for only 11, which missed by 0.02 eV on average, or as much as their size. Of the 16 classical barriers on the curves, 8 were under 0.1 eV, and the rest were 0.12 to 2.3 eV. So a high barrier or a small cross-section here doesn't show that the real capture is slow."}, "known_error": "A random sample, of 69 levels of 25 defects, was repeated in HSE06 in a cell about twice as large, at one k-point. In gaps over 2 eV the levels moved by 0.3% of the gap on average, the relaxation energies by 1.5% of their mean and the barriers by 5% of theirs. In narrower gaps those were 1.3%, 7% and 27%, the last mostly in a few cases. Cross-sections typically moved under twofold, but at worst by over 10⁵ (in Ge). By the later, fuller set of those repeats, about one in nine distances between the minima, and one in seven Huang–Rhys factors, moved by 10% or more. Searching 26 crossings in all coordinates changed their barriers by about 20% of their mean, and lowered 5 by over 0.1 eV. In a small cell, VASP's HSE06 repeated 172 sums of the two relaxation energies to 0.3% of their mean in the wider gaps, and to 0.5% in the narrower. In one more it ended in another electronic state, and was 55% higher. A barrier that rests on an extended curve is rough. Searching 61 defects again, with three times the random moves, found a lower state at 7 of their 183 stable charges (4%).", "definitions": "Q is the mass-weighted distance along the straight line from the higher charge's minimum (x = 0) to the lower's (x = 1). A charge's relaxation energy is its energy at the other's structure above its own minimum. Its phonon energy is from the cell's curvature along Q about that minimum, and its Huang–Rhys factor counts the phonons in its relaxation. A barrier on the curves is the least classical energy at which the two states meet, with the carrier at its band's edge. Tunnelling or a crossing off the line can make a real activation energy far lower, and a repulsive centre's field adds to it. Marcus's is (released − λ)²/4λ, for the mean relaxation energy λ, where the two are within twofold. A capture is inverted if it releases more than the final charge's relaxation energy. Light's energies are vertical ones, between the level and that band's edge. They're given where they lie in the gap and both charges keep the carrier on the defect, and don't show that it glows. A width is at half height, for a Gaussian. It takes one vibration along the line for all those in the cell, and so is narrower than they would give wherever soft and stiff ones both take part. A cross-section is for direct capture by many phonons alone, into one final structure, and is the coefficient over √(3kT/m), with the density-of-states mass. It leaves out capture through excited or hydrogen-like states, other vibrations, Auger capture and light, so a real one can be far larger. The carrier is taken to be in its band, though many oxides trap holes by themselves. A host's atom between the sites, with an empty site beside it, has sometimes just swung aside by about 1 Å, with its bonds whole. A small v is a vacancy.", "notes_with_values_in_HSE06_unless_they_name_another_method": ["In this host HSE06 traps a hole with no defect, about 0.11 eV from its band's edge. So a defect binds one only by as much as its level is deeper than that.", "Some of these results are doubtful; see the notes after them."], "band_gap_eV": {"HSE06": 5.72, "DD-r²SCAN": 6.58, "HISS": 6.58, "r²SCAN": 4.59}, "level_above_valence_band_eV": {"HSE06": 2.33, "DD-r²SCAN": 2.64, "HISS": 2.97, "r²SCAN": 1.37}, "distance_between_the_minima_u½Å": {"HSE06": 3.71, "DD-r²SCAN": 3.68, "HISS": 3.68, "r²SCAN": 3.76}, "longest_move_of_an_atom_Å": {"HSE06": 0.32, "DD-r²SCAN": 0.32, "HISS": 0.32, "r²SCAN": 0.32}, "part_of_each_relaxation_energy_from_ions_beyond_the_cell_eV": 0.28, "states": [{"charge": -1, "net_spin_μB": 0, "structure_in_HSE06": "One O lies between the sites, with 1 O at 1.44 Å, 1 Al at 1.91 Å, 2 Hf at 2.25 to 2.80 Å and 1 Ba at 2.69 Å. One Al lies 0.50 Å from a 7-fold site of Hf, with 5 O at 1.79 to 1.96 Å. One Ba lies 0.66 Å from a 7-fold site of Hf, with 8 O at 2.35 to 2.98 Å. A 3-fold site of O is empty, 1.24 Å from the O, 2.43 Å from the Al and 1.46 Å from the Ba.", "relaxation_energy_eV": {"HSE06": 2.48, "DD-r²SCAN": 2.58, "HISS": 3.02, "r²SCAN": 1.64}, "phonon_energy_meV": {"HSE06": 60, "DD-r²SCAN": 61, "HISS": 65, "r²SCAN": 54}, "Huang_Rhys_factor": {"HSE06": 40.0, "DD-r²SCAN": 41.0, "HISS": 45.0, "r²SCAN": 29.0}}, {"charge": -2, "net_spin_μB": 1, "structure_in_HSE06": "One Al lies 0.39 Å from a 7-fold site of Hf, with 5 O at 1.82 to 1.99 Å. One Ba lies 0.55 Å from a 7-fold site of Hf, with 8 O at 2.36 to 3.11 Å. Those two atoms are 3.58 Å apart.", "relaxation_is_a_rough_one_from_an_extended_curve_in": "HSE06, DD-r²SCAN, HISS and r²SCAN", "relaxation_energy_eV": {"HSE06": 4.01, "DD-r²SCAN": 4.1, "HISS": 4.42, "r²SCAN": 3.6}, "phonon_energy_meV": {"HSE06": 38, "DD-r²SCAN": 39, "HISS": 40, "r²SCAN": 36}, "Huang_Rhys_factor": {"HSE06": 100.0, "DD-r²SCAN": 100.0, "HISS": 110.0, "r²SCAN": 97.0}}], "electron_capture": {"reaction": "Al_Hf–Ba_Hf(-1) + e⁻ → Al_Hf–Ba_Hf(-2)", "centre": "repulsive", "energy_released_eV": {"HSE06": 3.38, "DD-r²SCAN": 3.94, "HISS": 3.61, "r²SCAN": 3.22}, "barrier_rests_on_an_extended_curve_in": "HSE06, DD-r²SCAN, HISS and r²SCAN", "barrier_on_the_curves_eV": {"HSE06": 0.03, "DD-r²SCAN": 0.0, "HISS": 0.04, "r²SCAN": 0.01}, "Marcus's_barrier_eV": {"HSE06": 0.0, "DD-r²SCAN": 0.03, "HISS": 0.0}, "absorbed_light_that_frees_the_carrier_eV": {"DD-r²SCAN": 6.52}, "no_cross_section": "No usable electron–phonon coupling was obtained."}, "hole_capture": {"reaction": "Al_Hf–Ba_Hf(-2) + h⁺ → Al_Hf–Ba_Hf(-1)", "centre": "attractive", "energy_released_eV": {"HSE06": 2.33, "DD-r²SCAN": 2.64, "HISS": 2.97, "r²SCAN": 1.37}, "barrier_on_the_curves_eV": {"HSE06": 0.01, "DD-r²SCAN": 0.0, "HISS": 0.0, "r²SCAN": 0.04}, "Marcus's_barrier_eV": {"HSE06": 0.06, "DD-r²SCAN": 0.04, "HISS": 0.04}, "emitted_light_eV": {"DD-r²SCAN": 0.06}, "no_cross_section": "No usable electron–phonon coupling was obtained."}, "agreement_between_methods": {"the_level_lies": {"in the gap's lower half": "HSE06, DD-r²SCAN, HISS and r²SCAN"}, "the_lower_barrier_on_the_curves_is": {"neither, within 0.05 eV or both too high": "HSE06, DD-r²SCAN, HISS and r²SCAN"}, "the_electron's_capture_is": {"not inverted": "HSE06, DD-r²SCAN, HISS and r²SCAN"}, "the_hole's_capture_is": {"not inverted": "HSE06, HISS and r²SCAN", "inverted": "DD-r²SCAN"}, "range_of_λ_among_the_hybrids_as_percent_of_its_mean": 14}, "atoms_in_HSE06": {"orbital_that_takes_the_carrier": "By Löwdin's projections at x = 0.5 and one k-point, which can make like atoms differ, it has 45% on O1 (mostly p) and 42% on O2 (mostly p), and 1% on the half of the atoms that is furthest from the defect.", "bonds_and_near_distances_that_change_most_Å_from_-1_to_-2": ["O1–O2 1.441 → 2.036", "O1–Ba1 2.686 → 2.497", "Hf2–O2 2.220 → 2.079", "O5–Ba1 2.984 → 3.108", "O12–Ba1 3.498 → 3.621", "Hf1–O1 2.250 → 2.136"], "columns": "atom | place at x = 0, in Å from the defect's middle | move to x = 1, in Å | moments at x = 0 and 1, in μB | Bader charges likewise", "nearest_atoms": ["O1 | -0.87 -0.03 -0.52 | 0.28 0.08 0.08 | 0.00 0.49 | -0.83 -1.17", "Al1 | -0.85 -1.53 0.65 | 0.01 0.11 -0.03 | 0.00 0.01 | 2.58 2.59", "Ba1 | 1.46 1.14 0.14 | 0.10 0.05 0.01 | 0.00 0.03 | 1.57 1.57", "O2 | -2.10 0.05 -1.26 | -0.24 0.09 -0.20 | 0.00 0.42 | -0.76 -1.10", "O3 | 0.83 -2.14 0.66 | -0.01 -0.02 0.04 | 0.00 0.00 | -1.50 -1.49", "O4 | -1.94 -2.63 1.63 | 0.01 0.02 -0.01 | 0.00 0.00 | -1.52 -1.50", "O5 | -0.17 -0.44 2.09 | 0.02 -0.01 0.08 | 0.00 0.01 | -1.48 -1.46", "O6 | -1.58 -2.49 -0.90 | 0.00 0.04 -0.01 | 0.00 0.00 | -1.49 -1.49", "Hf1 | -0.52 1.16 -2.40 | -0.05 -0.10 0.08 | 0.00 -0.01 | 2.71 2.73", "O7 | 0.83 3.33 0.70 | 0.00 0.02 0.01 | 0.00 0.00 | -1.34 -1.34", "O8 | 2.81 -0.17 1.60 | 0.02 -0.02 0.02 | 0.00 0.00 | -1.39 -1.39", "O9 | -2.62 0.07 1.49 | 0.05 -0.04 -0.03 | 0.00 0.00 | -1.41 -1.43", "O10 | 1.16 2.13 -2.18 | -0.05 0.01 0.04 | 0.00 0.00 | -1.34 -1.35", "O11 | 3.19 -0.20 -1.24 | 0.02 -0.01 -0.01 | 0.00 0.00 | -1.39 -1.39", "O12 | -1.50 2.60 -1.00 | -0.05 0.04 0.00 | 0.00 0.00 | -1.42 -1.42", "Hf2 | -2.70 -1.59 -2.63 | -0.01 0.05 0.01 | 0.00 0.01 | 2.75 2.75"]}, "curves_in_HSE06": {"columns": "x | Q in u½Å | the cell's energy in eV above its own minimum, of Al_Hf–Ba_Hf(-1) | of Al_Hf–Ba_Hf(-2). Brackets mark a point that the curve leaves out, as one charge's electrons are changing their state there or before it, and a dash one that wasn't obtained.", "points": ["-0.51 | -1.89 | 2.661 | –", "-0.40 | -1.49 | 1.448 | –", "-0.28 | -1.06 | 0.632 | –", "-0.19 | -0.69 | 0.245 | (3.936)", "0.00 | 0.00 | 0.000 | (3.611)", "0.25 | 0.93 | 0.283 | 1.953", "0.50 | 1.85 | 0.898 | 0.758", "0.75 | 2.78 | 1.589 | 0.166", "1.00 | 3.71 | 2.193 | 0.000", "1.22 | 4.53 | 2.618 | 0.107", "1.54 | 5.70 | (3.118) | 0.553", "1.89 | 7.01 | (3.719) | 1.348", "2.31 | 8.56 | – | 2.509"]}, "host_crystal": {"primitive_cell_Å": ["5.1136 0.0000 -0.0068", "0.0000 5.1816 0.0000", "-0.8647 0.0000 5.2237"], "supercell_matrix": [[-1, 2, -1], [1, 2, 1], [2, -1, -1]], "nearest_image_Å": 12.4, "means_over_directions_in_r²SCAN": {"optical_permittivity": 4.55, "static_permittivity": 17.6, "mean_longitudinal_optical_phonon_meV": 83}, "masses_of_one_band_and_valley_in_HSE06": {"electron": {"density_of_states": 1.6, "harmonic_mean": 1.3}, "hole": {"density_of_states": 3.1, "harmonic_mean": 2.7}}}, "notes_on_the_results": {"notes_with_values_in_HSE06_unless_they_name_another_method": ["At the other charge's structure Al_Hf–Ba_Hf(-1) has a lower electronic state than the one whose values are given: by 0.30 eV in HSE06 (net spin 0 μB), 0.38 eV in DD-r²SCAN (net spin 2 μB), 0.39 eV in HISS (net spin 0 μB) and 0.28 eV in r²SCAN (net spin 2 μB).", "Al_Hf–Ba_Hf(-2) is never the lowest charge (a negative U), by at least 0.01 eV: -1 and -3 are equal at 2.32 eV from the valence band's edge."]}, "run_times": ["HSE06 relaxation and search for lower electronic states in our DFT code, 3 runs (144 atoms): 36 to 40 s each on one H100.", "HSE06 in our DFT code: both charges' relaxations, the points of both curves, and the searches for lower electronic states (144 atoms): 263 s on one H100.", "HSE06 relaxation of the perfect supercell, and band edges in the primitive cell, in our DFT code (144 atoms): 19 s on one H200.", "DD-r²SCAN in our DFT code: both charges' relaxations, the points of both curves, and the searches for lower electronic states (144 atoms): 336 s on one H100.", "DD-r²SCAN relaxation of the perfect supercell, and band edges in the primitive cell, in our DFT code (144 atoms): 17 s on one H200.", "HISS in our DFT code: both charges' relaxations, the points of both curves, and the searches for lower electronic states (144 atoms): 367 s on one H100.", "HISS relaxation of the perfect supercell, and band edges in the primitive cell, in our DFT code (144 atoms): 49 s on one H200.", "r²SCAN in our DFT code: both charges' relaxations, the points of both curves, and the searches for lower electronic states (144 atoms): 1,506 s on 32 vCPUs (AMD EPYC 9755).", "r²SCAN relaxation of the perfect supercell, and band edges in the primitive cell, in our DFT code (144 atoms): 20 s on 32 vCPUs (AMD EPYC)."]}